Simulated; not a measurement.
{"formula": "Ba4RhSn", "space_group": "C2/c", "property": "Mössbauer parameters", "of": {"nucleus": "119Sn"}, "method": {"name": "r²SCAN", "program": "dft", "known_error": "In our tests its isomer shifts missed 27 measured ones by 0.12 mm/s on average, and its splittings were typically a quarter off, and too large for tin(II)."}, "notes": ["The parameters are for atoms at rest. Velocities are for the γ ray of 23.87 keV. The splitting has the sign of eQVzz, for the excited level's tabulated quadrupole moment Q of −132 mb (Stone, IAEA, INDC(NDS)-0833, 2021).", "The hyperfine field rests on the calculated magnetic order, leaves out its orbital and dipolar parts, and isn't given as a value. At Sb in Pd₂MnSb it was 15% too large (Phys. Rev. C 13, OSTI 7362589).", "The isomer shift is against CaSnO₃ or SnO₂, from the density at the nucleus by a straight line that is fitted to the measured shifts of 27 sites. How well it ranks similar crystals hasn't been tested.", "Spin–orbit coupling is left out, which can move the gradients at and beside Sn. In our tests it moved some heavy elements' by next to nothing, and Bi's in Bi₂Se₃ by over half.", "The gradients are those of the magnetic state, whose order, uneven filling of the orbitals or slight distortion can give a site a gradient or an asymmetry that the structure's symmetry forbids."], "caution": "The crystal's structure or ground state is in some doubt; see the notes after the results.", "values": {"sites": {"Sn": {"isomer_shift_mm_per_s": 1.98, "quadrupole_splitting_mm_per_s": -0.9, "Vzz_1e21_V_per_m2": 10.7, "asymmetry": 0.34, "Vzz_axis": "at 65° to its shortest bond (to Ba)", "contact_hyperfine_field_T": null}}}, "structure": {"cell": {"a": 10.266, "b": 14.934, "c": 7.231, "beta": 119.18}, "sites": [["Ba", "8f", 0.1131, 0.166, 0.0756], ["Ba", "8f", 0.212, 0.4326, 0.3135], ["Rh", "4e", 0, 0.998, 0.25], ["Sn", "4e", 0, 0.6328, 0.25]], "relaxed_in": "r²SCAN", "starting_structure": "a calculated one from the Alexandria database"}, "ground_state": {"method": "r²SCAN", "program": "dft", "energy_above_hull_meV_per_atom": 61, "magnetic_order": "ferromagnetic", "kind_of_order_is_decided_in_this_method": false}, "notes_on_the_results": {"notes": ["At Sn the calculation gives a contact hyperfine field of +8.3 T, counted as positive along the crystal's net spin moment.", "By Löwdin's projections, Sn's valence shell holds 1.40 s and 3.14 p electrons, of which the p orbital along the axis of Vzz holds 1.01 electrons, and the two across it 1.06 each on average. These counts move charge from anions to cations, so they compare only between sites with like neighbours, and to about 0.03 electron. In our tests an imbalance of under 0.2 electron followed the gradient poorly. In a few test crystals an s electron was worth about +3.6 mm/s of shift, and a p electron −0.4.", "The remaining notes are on the crystal's structure and ground state.", "The magnetic order is undecided, since a rougher run with opposed spins, which are slight within the atomic spheres, ended near or below parallel spins and wasn't followed up. DFT often gives a metal weak moments that the real one lacks, so this one's may not be real."]}, "run_times": {"this_property": ["r²SCAN single point with electric field gradients, 2 runs (12 atoms, spin-polarised): 76 s (192 k-points) and 2.5 min (441 k-points) on 16 vCPUs (AMD EPYC).", "r²SCAN single point (12 atoms, 192 k-points, spin-polarised): 78 s on 16 vCPUs (AMD EPYC).", "Together these used 82 vCPU-minutes."]}}